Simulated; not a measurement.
{"formula": "VWMo", "space_group": "I4mm", "property": "electric field gradients and quadrupole couplings", "method": {"name": "r²SCAN", "program": "dft", "known_error": "In our tests on 74 crystals, 83 quadrupole couplings of various elements lay typically 10% from the measured ones, and within 25% four times in five, though small ones can be far off."}, "notes": ["The gradients are for atoms at rest. Vzz is the tensor's principal value of largest size. A coupling is the size of eQVzz/h, for the isotope's tabulated quadrupole moment Q (Stone, IAEA, INDC(NDS)-0833, 2021).", "Spin–orbit coupling is left out, which can move the gradients at and beside W. In our tests it moved some heavy elements' by next to nothing, and Bi's in Bi₂Se₃ by over half.", "We haven't compared a gradient at W with measurement, so the known error doesn't cover it."], "caution": "Some of these results are doubtful; see the notes after them.", "values": {"sites": {"V": {"Vzz_1e21_V_per_m2": 0.08, "asymmetry": 0.0, "Vzz_axis": "along c", "isotope": "51V", "quadrupole_coupling_size_MHz": 0.099, "highest_NQR_line_MHz": 0.021}, "W": {"Vzz_1e21_V_per_m2": -0.69, "asymmetry": 0.0}, "Mo": {"Vzz_1e21_V_per_m2": -0.13, "asymmetry": 0.0, "isotope": "95Mo", "quadrupole_coupling_size_MHz": 0.07, "highest_NQR_line_MHz": 0.021}}}, "structure": {"cell": {"a": 3.098, "c": 9.276}, "sites": [["V", "2a", 0, 0, 0], ["W", "2a", 0, 0, 0.3335], ["Mo", "2a", 0, 0, 0.6639]], "relaxed_in": "r²SCAN", "starting_structure": "a calculated one from the Open Quantum Materials Database"}, "ground_state": {"method": "r²SCAN", "program": "dft", "energy_above_hull_meV_per_atom": 0, "magnetic_order": "none"}, "notes_on_the_results": {"notes": ["By Löwdin's projections, V's d orbitals hold 3.91 electrons, and dxy + dx²−y² − (dxz + dyz)/2 − dz² is −0.01, with z along the axis of Vzz. These counts move charge from anions to cations, so they compare only between sites with like neighbours, and to about 0.03 electron. A positive imbalance makes Vzz more positive, but uneven p orbitals, which aren't counted, often outweigh it.", "At W and Mo, a coarser mesh of k-points may change the gradient by up to a quarter, or by 0.04 × 10²¹ V/m² where it is small."]}, "run_times": {"this_property": ["r²SCAN single point with electric field gradients (3 atoms, 23,328 k-points): 18 s on 16 vCPUs (AMD EPYC).", "r²SCAN single point with electric field gradients (3 atoms, 9,000 k-points): 29 s on 4 vCPUs (AMD EPYC).", "r²SCAN single point (3 atoms, 4,500 k-points): 21 s on 4 vCPUs (AMD EPYC).", "Together these used 8.1 vCPU-minutes."]}}